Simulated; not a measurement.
{"formula": "Mn5Pd4Pt", "space_group": "Pmmm", "property": "plasma frequency and Fermi velocity", "method": {"name": "r²SCAN", "program": "The DFT code and BoltzTraP2 26.3.1", "known_error": "In our tests on 28 metals, its plasma frequencies missed the measured ones by 13% in the median and were mostly too high, most of all in the magnets Fe and FeSn, at 1.7 and 2.6 times the measured."}, "notes": ["BoltzTraP2 interpolated the bands from 880 irreducible k-points. The sums over the Fermi surface are at 300 K, without spin–orbit coupling. The plasma frequency is Drude's, unscreened. All electrons are taken to have one mean free path λ, which isn't calculated. Correlations that make electrons heavier are left out.", "These are the figures of the magnetic order that is given, and can change much with that order.", "The remaining notes are on the crystal's structure and ground state.", "r²SCAN can give a metal moments that are too large, or that the real one lacks, and can choose the wrong order.", "r²SCAN's large moments on Mn made several metals' volumes over 5% too large in our tests."], "values": {"plasma_frequency_eV": 2.65, "rms_fermi_velocity_1e5_m_per_s": 5.99, "resistivity_times_mean_free_path_1e-16_ohm_m2": 45.2, "lowest_plasma_frequency_eV": 2.53, "highest_plasma_frequency_eV": 2.84, "resistivity_times_mean_free_path_along_best_axis_1e-16_ohm_m2": 38.6, "resistivity_times_mean_free_path_along_worst_axis_1e-16_ohm_m2": 52.6}, "structure": {"cell": {"a": 2.842, "b": 3.633, "c": 14.227}, "sites": [["Mn", "1a", 0, 0, 0], ["Mn", "2q", 0, 0, 0.2], ["Mn", "2q", 0, 0, 0.4006], ["Pd", "2t", 0.5, 0.5, 0.1], ["Pd", "2t", 0.5, 0.5, 0.2995], ["Pt", "1h", 0.5, 0.5, 0.5]], "relaxed_in": "r²SCAN", "starting_structure": "a calculated one from the Alexandria database"}, "ground_state": {"method": "r²SCAN", "program": "dft", "energy_above_hull_meV_per_atom": 0, "magnetic_order": "antiferromagnetic"}, "notes_on_the_results": {"notes": ["The plasma frequency is 2.84 eV along a, 2.57 along b and 2.53 along c, with a root mean square of 2.65. On their own k-mesh, these sums have 0.11 states per eV and atom at the Fermi level.", "The resistivity times λ is 38.6 × 10⁻¹⁶ Ω m² along a, 46.7 along b and 52.6 along c, with a harmonic mean of 45.2.", "The remaining notes are on the crystal's structure and ground state.", "The crystal's relaxation began in space group P4/mmm with 10 atoms in the primitive cell, and didn't keep that symmetry."]}, "run_times": {"this_property": ["r²SCAN single point with band energies, 14 runs (20 atoms, 288 k-points, spin-polarised): from 49 s to 4.0 min (both of those: bands at 220 k-points) on 16 vCPUs, summing to 26 min.", "BoltzTraP2, band interpolation and Boltzmann transport, 4 runs (20 atoms, 22 bands): from 10 s (135 irreducible k-points) to 20 s (880 irreducible k-points) on 4 vCPUs (Intel Xeon), summing to 56 s.", "Together these used 7.0 vCPU-hours."]}}